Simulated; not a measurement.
{"formula": "BaFeSi4O10", "space_group": "P4/ncc", "property": "relaxed structure and ground state", "method": {"name": "revPBE+D3", "program": "dft", "in_general": "The crystal is relaxed with density functional theory in a plane-wave PAW code, using revPBE+D3, with spin. That is revPBE, a GGA functional, with the D3(BJ) correction for dispersion forces. DFT starts from a learned potential's guess (PET-MAD or PET-OMat) where that lies near the starting structure, and from the starting structure too where the guess goes far. A few collinear magnetic orders are tried wherever a moment survives, and the relaxation keeps the starting symmetry unless such an order lowers it. All this is at 0 K, for perfectly ordered crystals, without zero-point energy, spin–orbit coupling or a Hubbard U."}, "caution": "Some of these results are doubtful; see the notes after them.", "structure": {"origin_choice": 2, "cell": {"a": 7.568, "c": 16.252}, "sites": [["Ba", "4b", 0.75, 0.25, 0], ["Fe", "4c", 0.25, 0.25, 0.0918], ["Si", "16g", 0.0152, 0.0676, 0.3458], ["O", "8f", 0.5315, 0.4685, 0.25], ["O", "16g", 0.0016, 0.2184, 0.8639], ["O", "16g", 0.0224, 0.1175, 0.0897]], "relaxed_in": "revPBE+D3", "starting_structure": "a measured one from the Crystallography Open Database", "before_relaxation": {"space_group": "P4/ncc", "origin_choice": 2, "cell": {"a": 7.516, "c": 16.077}, "sites": [["Ba", "4b", 0.75, 0.25, 0], ["Fe", "4c", 0.25, 0.25, 0.092], ["Si", "16g", 0.0191, 0.0646, 0.3452], ["O", "8f", 0.5258, 0.4742, 0.25], ["O", "16g", 0.0025, 0.2223, 0.8623], ["O", "16g", 0.0254, 0.1085, 0.09]]}}, "values": {"volume_Å3_per_atom": 14.54, "density_g_per_cm3": 3.32, "formation_energy_eV_per_atom": -2.555, "band_gap_eV": 1.3, "least_direct_gap_eV": 1.31, "magnetic_order": "ferromagnetic", "net_spin_moment_μB_per_formula_unit": 4.0, "largest_atomic_spin_moment_μB": 3.33}, "measured": ["Measured at an unlisted temperature: a = 7.516 Å and c = 16.077 Å (Hazen and Burnham, American Mineralogist 59, 1166, 1974; COD 9000418). The relaxed volume is 2.5% larger. In the measured cell, the relaxed fractional coordinates put every atom within 0.08 Å of its measured place."], "notes_on_the_results": {"notes": ["Relaxed BaFeSi₄O₁₀: space group P4/ncc, 64 atoms in the primitive cell, 14.54 Å³ per atom, 3.32 g/cm³", "Neighbours: Ba has 8 O (4 at 2.72 and 4 at 2.93 Å) [4 more O at 3.58 Å]. Fe has 4 O at 1.99 Å [FeO₄ square]. Si has 4 O at 1.60 to 1.65 Å [SiO₄ tetrahedron, angles 105 to 115°]. O1 has 2 Si at 1.62 Å (176° apart). O2 has 2 Si at 1.64 and 1.65 Å (150° apart) and 1 Ba at 2.93 Å. O3 has 1 Si at 1.60 Å, 1 Fe at 1.99 Å (Si–O–Fe 132°) and 1 Ba at 2.72 Å. The shortest Si–Si distance is 3.18 Å, Fe–Si 3.29 Å and Ba–Si 3.50 Å.", "Formation energy: −2.555 eV per atom, from bcc Ba (space group Im-3m), ferromagnetic bcc Fe (space group Im-3m), Si (space group Fd-3m) and O₂ molecules.", "D3's coefficients for Fe aren't steady in this crystal. As its lengths go from 85% to 102%, their change moves D3's energy by 30 meV per atom, by the program s-dftd3. In our tests of HSE06+D3, crystals in which it moved by over 8 meV per atom typically came out 2% larger in volume than in r²SCAN+rVV10, and others 3% smaller. So this cell and its energy may be false.", "Magnetism: undecided, since the lowest states are too close to rank with confidence. One has opposed spins and no net moment, and the results here are for another, which is ferromagnetic, with a net moment of 4.00 μB per formula unit (μ₀M = 0.200 T). The moments within atomic spheres, whose radii are about 0.4 of each atom's shortest bond and so grow with it, are Fe 3.33, O3 0.06 μB.", "No state is clearly lower than this one, of those found from seven collinear starts. On the structure relaxed from parallel spins, rougher runs with fewer k-points give the states these energies in meV per Fe, by the share of Fe–Fe pairs that are opposed: half at 6.13 Å and half at 7.42 Å, −0.2; none at 6.13 Å and all at 7.42 Å, −0.1; parallel, 0; all at 6.13 Å and all at 7.42 Å, +0.1. With each relaxed and with the full k-points, the lowest of them lies 0.1 meV per Fe below this state, which is too little to count. The list leaves out further states, from +0.1 up.", "Band gap (revPBE+D3): 1.30 eV, indirect, from Γ to X. Both edges belong to the minority spin. The least direct gap within one spin is 1.31 eV, at a point near k = (0.25, 0.08, 0). Here k is in the reciprocal axes of the conventional cell."], "on_the_method": {"caveats": ["D3's coefficients for Fe aren't steady in this crystal. As its lengths go from 85% to 102%, their change moves D3's energy by 30 meV per atom, by the program s-dftd3. In our tests of HSE06+D3, crystals in which it moved by over 8 meV per atom typically came out 2% larger in volume than in r²SCAN+rVV10, and others 3% smaller. So this cell and its energy may be false.", "D3's coefficients change steeply with this crystal's size, which may have given it a false cell, energy, modulus or magnetic order."]}}, "run_times": {"this_calculation": ["The learned potential PET-OMat, first guess at the structure, which DFT may not use (64 atoms): 10 s on 4 vCPUs (AMD EPYC).", "revPBE+D3 single point, 4 runs (spin-polarised): from 14 s (64 atoms, 18 k-points) to 45 s (64 atoms, 75 k-points) on 16 vCPUs (AMD EPYC), summing to 1.8 min.", "revPBE+D3 single point, 6 runs (64 atoms, 8 k-points, light settings): from 14 s to 26 s (spin-polarised) on 4 vCPUs (AMD EPYC), summing to 2.2 min.", "revPBE+D3 relaxation (64 atoms, 18 k-points, spin-polarised, 6 steps): 28 s on 16 vCPUs (AMD EPYC).", "revPBE+D3 single point with band energies, 2 runs (64 atoms, 75 k-points, spin-polarised): 48 s (bands at 14 k-points) and 53 s (bands at 16 k-points) on 16 vCPUs (AMD EPYC).", "s-dftd3, D3 dispersion energies at several volumes (64 atoms): 2 s on 4 vCPUs (AMD EPYC).", "Together these used 73 vCPU-minutes."]}}